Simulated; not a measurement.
{"what": "the F 1s, Si 2p and O 1s XPS lines at a defect", "defect": "a vacancy of O", "passivant": "2 F", "place": "0.3 Å into the amorphous Si₄O₅N₂ from interface 1, Si(001) under Si₄O₅N₂", "stack": "Si₄O₅N₂ on Si(001)", "series": ["XPS lines: the passivants of one O vacancy (at O224, a vacancy of O) in a stack of Si₄O₅N₂ on Si(001), by the passivant"], "model": "The clean cell has 236 atoms and is 11.5 × 11.5 Å in the plane. It repeats 18 Å of Si and 11 Å of amorphous Si₄O₅N₂, with no vacuum. In the plane the Si has r²SCAN's lattice constant (a = 5.444 Å). The film is one small, fully bonded network of about 2.4 g/cm³, which stands in for the glass. The channel's atoms with one, two and three bonds to O or N number 4, 4 and 1 at interface 1, and 4, 5 and 3 at interface 2. The cell is one of 48 networks that were annealed by switching bonds under a model of springs, with six H atoms on chosen sorts of site. The learned potential PET-MAD relaxed the lowest, and r²SCAN chose among eight for a low energy, a clean gap, a small field in the channel and a usual density. The cell was aged until 47 anneals and pushes with PET-MAD proposed nothing that r²SCAN put 0.01 eV lower. r²SCAN then relaxed its atoms and its period. A real interface has many local structures, and this is only one.", "method": "XPS binding energies by ΔSCF in VASP 6.6.1, with plane waves to 420 eV and PAW potentials, in the screened hybrid HSE06, the meta-GGA r²SCAN and the GGA PBEsol, each self-consistent. A binding energy is the total energy with one core electron taken from one atom, less the ground state's, with the atoms held. The valence electrons relax about the hole. The hole is spherical and has no spin, and the other core electrons are frozen, so there are no multiplets, spin–orbit splittings, satellites or widths. The structures were relaxed beforehand in our DFT code's HSE06. The runs have the one k-point (¼, ¼, ¼). The electron leaves the cell, and the hole's periodic images are removed by this study's own solution of Komsa and Pasquarello's model, with the layers' calculated optical permittivities. That leaves a lone hole at its nearest interface, with the thick layer on each side going on for ever, and with any layer of under 8.5 Å between them as it is. No layer has free carriers. The defect has the lowest form that a search found near its site, from starts that were built by rule or proposed by learned potentials. It's named as it was built, and its bonds show what it became. Only a few of the added and near atoms have a hole. Most near ones were picked for a bond to an added atom or for the largest change of their potential in our DFT code, so they aren't typical. Each charge has the spin that a search for lower electronic states found in our DFT code, and keeps it with the hole. Of the charges that stayed at the defect, those given are up to three that HSE06 has lowest as the Fermi level crosses the gap of Si, with the one at its top, and the neutral one of a bare O vacancy. None under −4 was tried, and those over +4 only for some impurities and added protons. The defect's own images are removed by that model too, with static permittivities, and its cell is lined up with the clean stack at the far atoms. The PAW files are F, H, N, O and Si_GW. VASP's warning from BRMIX comes once, as a charged cell's run starts from neutral atoms' densities, and is harmless there. Where mixing didn't settle, a run went on by direct minimisation, and any error from FEXCP is that first try's.", "known_errors": "Against measurements, this study's HSE06 values (r²SCAN's at metals) were off on average by 0.32 eV (28.4%) in 55 shifts of atoms at interfaces or defects (with the right sign in 50 of the 51 of 0.3 eV or more), 0.33 eV (12.1%) in 16 shifts between layers (with the right sign in 16 of the 16 of 0.3 eV or more) and 0.42 eV (42% of a typical shift of 1 eV) in 38 lines counted from another element's or from a metal's Fermi level. Our marks are 25% with nine right signs in ten for each of the first two groups, and 0.5 eV for the third. By those, the first misses. Without GeO₂'s values, whose miss led us to change Ge's PAW file, the first group was 0.29 eV (26.6%) off, and the first misses. 49 more measured values have no calculated one. A measured peak's assignment to a bonding is itself often inferred, and some were measured on another shell, as Ga's and Ge's 3d. Of the shifts in the first two groups, Si's 36 were 0.20 eV (10.8%) off; O's 12 were 0.50 eV (32.1%) off. As a test of the frozen core, HSE06's shifts between gas molecules were set against all-electron ΔSCF in PySCF: F 1s was, on average over 9 shifts, 0.05 eV (3%) off, mostly too large; Si 2p was, on average over 5 shifts, 0.26 eV (12%) too large; O 1s was, on average over 15 shifts, 0.02 eV (1%) off. In r²SCAN, a cell of twice the area moved six shifts in three clean stacks by up to 0.04 eV (4% of a shift of 1 eV), and a 4 × 4 mesh of k-points by up to 0.01. A shift between two layers includes this model's interface dipole. Its error can only be judged from the band offsets, which have the functional's own error too. Over this study's defects the size checks average 0.02, 0.03 and 0.07 eV at charges 0, ±1 and ±2 (about 9, 3 and 6% of the initial-state changes), though far-reaching forms have none. At ±3 and ±4, where few have one, the correction for the defect's images averages 0.4 eV (25%). No higher charge has one, so those are the least sure. ", "conventions": "A shift is positive where the binding energy is higher, and counts from a layer's mean line in the clean stack: Si 2p from that of the Si and O 1s from that of the amorphous Si₄O₅N₂. A mean line is that of the layer's regular inner atoms, with their mean initial state and the mean screening of up to three of them. A shift's initial-state part is that of the core's Kohn–Sham level in the ground state, and its final-state part is the rest, which comes from how the hole is screened. Each binding energy is calculated as a difference from the same line in a gas, and put on an absolute scale by the measured F 1s at 694.23 eV in HF (as given in Huang, J. Chem. Theory Comput., 20, 7990, 2024), Si 2p at 107.3 eV in SiH₄ (as given in Ozaki, arXiv:1607.05544, 2016) and O 1s at 539.9 eV in H₂O (as given in Huang, J. Chem. Theory Comput., 20, 7990, 2024). A shift uses no measured value. The valence edge of Si is its bulk's, at the layer's middle in the clean stack, in each functional's own bands, and a crystal's includes spin–orbit coupling. Its distance from this cell's last filled level is our DFT code's, with r²SCAN's for PBEsol. A measurement from the Fermi level is higher by that level's height over the edge. An IAO charge is an atom's charge in our DFT code's intrinsic atomic orbitals, in HSE06, without the hole. Atoms keep their numbers in the clean stack. A depth counts from the plane that divides two layers, which an interface's own atoms can lie on either side of. Both interfaces are Si(001) under Si₄O₅N₂. Added atoms follow the last. A change is an atom's binding energy with the defect, less its own in the clean stack. Places in Å count from the defect's centre, with z across the layers.", "mean_lines_of_the_clean_stack": [{"line": "Si 2p", "layer": "Si", "inner_atoms": 81, "of_which_a_hole_counts_in_the_mean": 1, "shift_eV": "the zero", "Si 2p binding energy from the valence edge of Si, eV": {"HSE06": 99.16, "r²SCAN": 99.3, "PBEsol": 99.62}, "standard_deviation_of_their_initial_state_shifts_in_PBEsol_eV": 0.12, "slope_of_the_layer's_initial_state_shifts_along_z_in_PBEsol_eV_per_nm": 0.03, "part of the line that is screening by the other layers, in the continuum model, eV": 0.02}, {"line": "Si 2p", "layer": "amorphous Si₄O₅N₂", "inner_atoms": 14, "of_which_a_hole_counts_in_the_mean": 3, "shift_eV": {"HSE06": 3.64, "r²SCAN": 3.76, "PBEsol": 3.39}, "Si 2p binding energy from the valence edge of Si, eV": {"HSE06": 102.8, "r²SCAN": 103.06, "PBEsol": 103.01}, "standard_deviation_of_their_initial_state_shifts_in_PBEsol_eV": 0.24, "slope_of_the_layer's_initial_state_shifts_along_z_in_PBEsol_eV_per_nm": -0.26, "part of the line that is screening by the other layers, in the continuum model, eV": -0.2}, {"line": "O 1s", "layer": "amorphous Si₄O₅N₂", "inner_atoms": 17, "of_which_a_hole_counts_in_the_mean": 3, "shift_eV": "the zero", "O 1s binding energy from the valence edge of Si, eV": {"HSE06": 532.01, "r²SCAN": 532.35, "PBEsol": 532.5}, "standard_deviation_of_their_initial_state_shifts_in_PBEsol_eV": 0.14, "slope_of_the_layer's_initial_state_shifts_along_z_in_PBEsol_eV_per_nm": -0.26, "part of the line that is screening by the other layers, in the continuum model, eV": -0.19}], "the_same_atoms_in_the_clean_stack": [{"atom": "Si110", "place": "1.1 Å into the Si from interface 1", "bonds_angstrom": {"O224": 1.648, "Si101": 2.339, "Si102": 2.379, "Si109": 2.507}, "iao_charge": 0.55, "Si 2p shift, eV": {"HSE06": 1.04, "r²SCAN": 1.05, "PBEsol": 0.93}, "parts_of_PBEsol's_shift_eV": {"initial_state": 0.66, "final_state": 0.27}}, {"atom": "Si169", "place": "1.7 Å into the amorphous Si₄O₅N₂ from interface 1", "bonds_angstrom": {"O224": 1.609, "O223": 1.637, "O206": 1.674, "N129": 1.77}, "iao_charge": 1.75, "Si 2p shift, eV": {"HSE06": 3.95, "r²SCAN": 4.04, "PBEsol": 3.63}, "parts_of_PBEsol's_shift_eV": {"initial_state": 1.95, "final_state": 1.68}}, {"atom": "O194", "place": "4.5 Å into the amorphous Si₄O₅N₂ from interface 2", "bonds_angstrom": {"Si170": 1.626, "Si166": 1.637}, "bond_angles_degrees": [120], "iao_charge": -0.91, "O 1s shift, eV": {"HSE06": -0.08, "r²SCAN": -0.09, "PBEsol": -0.09}, "parts_of_PBEsol's_shift_eV": {"initial_state": -0.11, "final_state": 0.02}}], "with_the_defect": [{"charge": "0", "net_spin_moment_mu_B": 0, "Fermi levels at which our DFT code's HSE06 has it lowest of the charges that stayed at the defect, in eV over the valence edge of Si where that layer comes nearest, in a gap of 1.13 eV": [0.0, 1.13], "place": "1.5 Å into the amorphous Si₄O₅N₂ from interface 1", "new_bonds_angstrom": {"Si110–F237": 1.62, "Si169–F238": 1.58}, "atoms_with_a_hole": [{"atom": "F238", "which": "added", "place": "3.9 Å into the amorphous Si₄O₅N₂ from interface 1", "bonds_angstrom": {"Si169": 1.58}, "iao_charge": -0.54, "F 1s binding energy from the valence edge of Si, eV": {"HSE06": 685.69, "r²SCAN": 686.06, "PBEsol": 686.14}}, {"atom": "Si110", "which": "bonded to the added F", "place": "1.2 Å into the Si from interface 1", "bonds_angstrom": {"F237": 1.616, "Si101": 2.339, "Si102": 2.365, "Si109": 2.461}, "iao_charge": 0.58, "Si 2p shift, eV": {"HSE06": 1.21, "r²SCAN": 1.21, "PBEsol": 1.07}, "parts_of_PBEsol's_shift_eV": {"initial_state": 0.77, "final_state": 0.3}, "change_eV": {"HSE06": 0.16, "r²SCAN": 0.15, "PBEsol": 0.13}, "parts_of_PBEsol's_change_eV": {"initial_state": 0.11, "final_state": 0.02}}, {"atom": "Si169", "which": "bonded to the added F", "place": "2.5 Å into the amorphous Si₄O₅N₂ from interface 1", "bonds_angstrom": {"F238": 1.58, "O223": 1.641, "O206": 1.658, "N129": 1.763}, "iao_charge": 1.81, "Si 2p shift, eV": {"HSE06": 4.35, "r²SCAN": 4.43, "PBEsol": 3.99}, "parts_of_PBEsol's_shift_eV": {"initial_state": 2.06, "final_state": 1.93}, "change_eV": {"HSE06": 0.4, "r²SCAN": 0.39, "PBEsol": 0.36}, "parts_of_PBEsol's_change_eV": {"initial_state": 0.11, "final_state": 0.25}}, {"atom": "O194", "which": "5.1 Å from the defect's centre", "place": "4.5 Å into the amorphous Si₄O₅N₂ from interface 2", "bonds_angstrom": {"Si170": 1.616, "Si166": 1.627}, "bond_angles_degrees": [122], "iao_charge": -0.9, "O 1s shift, eV": {"HSE06": -0.29, "r²SCAN": -0.3, "PBEsol": -0.26}, "parts_of_PBEsol's_shift_eV": {"initial_state": -0.3, "final_state": 0.04}, "change_eV": {"HSE06": -0.21, "r²SCAN": -0.2, "PBEsol": -0.18}, "parts_of_PBEsol's_change_eV": {"initial_state": -0.19, "final_state": 0.01}}], "near_atoms_angstrom": {"Si169": [0.25, 0.53, 1.04], "F237": [-0.42, -0.52, -1.25], "O206": [-0.5, -0.94, 1.24], "O223": [1.52, 0.68, 0.01], "N129": [-0.65, 2.02, 0.75], "F238": [0.88, 0.73, 2.47], "Si110": [-0.13, -1.3, -2.64], "Si176": [-1.4, -2.32, 1.38], "Si160": [2.58, 1.92, 0.04], "O231": [-2.27, -2.58, 0.03], "Si171": [-2.02, 2.22, 1.78], "N131": [-3.62, -0.4, -1.03], "Si102": [1.91, -0.59, -3.6], "O215": [3.55, 1.67, 1.31], "O212": [-1.47, 2.4, 3.3], "Si101": [-1.98, -0.69, -3.94], "Si109": [-0.13, -3.75, -2.44], "H148": [1.06, 4.02, 2.62], "O194": [1.37, 0.02, 4.96], "O190": [3.77, -0.63, 3.94], "Si155": [-0.88, 2.87, 4.76]}, "PBEsol's initial-state changes of the near atoms' lines, with no hole, eV": {"Si169 2p": 0.11, "O206 1s": -0.06, "O223 1s": -0.01, "N129 1s": -0.11, "Si110 2p": 0.11, "Si176 2p": -0.03, "Si160 2p": -0.04, "O231 1s": -0.05, "Si171 2p": -0.09, "N131 1s": 0.04, "Si102 2p": 0.04, "O215 1s": -0.02, "O212 1s": -0.07, "Si101 2p": 0.04, "Si109 2p": -0.03, "O194 1s": -0.19, "O190 1s": -0.05, "Si155 2p": -0.06}}], "agreement_of_the_functionals_on_the_changes": {"margin": 0.1, "all methods": {"on_each_atom's_sign": {"agree": 3, "disagree": 0}, "on_each_pair's_order": {"agree": 3, "disagree": 0}}, "r²SCAN against HSE06": {"on_each_atom's_sign": {"agree": 3, "disagree": 0}, "on_each_pair's_order": {"agree": 3, "disagree": 0}, "mean_difference": -0.00333, "mean_absolute_difference_as_percent_of_the_mean_size": 3.9, "mean_absolute_difference_in_changes_between_atoms_as_percent_of_their_mean_size": 3.3}, "PBEsol against HSE06": {"on_each_atom's_sign": {"agree": 3, "disagree": 0}, "on_each_pair's_order": {"agree": 3, "disagree": 0}, "mean_difference": -0.0133, "mean_absolute_difference_as_percent_of_the_mean_size": 13.0, "mean_absolute_difference_in_changes_between_atoms_as_percent_of_their_mean_size": 11.5}}, "median minutes for one hole on 32 CPUs, with each functional starting from the last one's orbitals": {"PBEsol": 2.6, "r²SCAN": 3.5, "HSE06": 15.2}, "run_times": ["single points of the ground state in VASP, in PBEsol, then r²SCAN, then HSE06, 2 runs (236 to 237 atoms): 1,200 to 1,782 s each on 32 vCPUs (AMD EPYC, Intel Xeon).", "single points with a core hole in VASP, in PBEsol, then r²SCAN, then HSE06, 14 runs (236 to 237 atoms): 923 to 1,903 s each on 32 vCPUs (AMD EPYC, Intel Xeon)."]}